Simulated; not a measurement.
{"formula": "Hf2SnC", "space_group": "P6_3/mmc", "property": "the elastic constants, and the bulk, shear and Young's moduli", "method": {"name": "small strains, starting from the crystal as relaxed in rev-vdW-DF2", "program": "VASP 6.6.1", "run_in": "rev-vdW-DF2", "as_run": ["VASP strained the relaxed crystal, in rev-vdW-DF2."], "in_general": "The cell is strained slightly along each independent direction, its atoms are relaxed, and the elastic constants are read from the stresses, in the ground state's own method and magnetic order. The moduli are Hill's means for a dense polycrystal at 0 K. They say how a perfect crystal gives at first, and nothing of when it yields or breaks. Our DFT code, VASP or ABINIT gives the forces and stresses, and our own scripts fit the constants to them. Outside our DFT code they also relax the atoms, and they correct VASP's stress for its cutoff."}, "notes": ["VASP strained the relaxed crystal, in rev-vdW-DF2."], "structure": {"cell": {"a": 3.331, "c": 14.362}, "sites": [["Hf", "4f", "1/3", "2/3", 0.5852], ["Sn", "2c", "1/3", "2/3", 0.25], ["C", "2a", 0, 0, 0]], "relaxed_in": "rev-vdW-DF2", "starting_structure": "a calculated one from the Materials Project"}, "values": {"bulk_modulus_in_GPa": 146, "shear_modulus_in_GPa": 89, "Young's_modulus_in_GPa": 223}, "notes_on_the_results": {"notes": ["Elastic constants in GPa (atoms relaxed under strains of about 2%, x along a and y in the plane of a and b): C₁₁ = 250, C₁₂ = 68.7, C₁₃ = 105, C₃₃ = 257, C₄₄ = 101.", "A polycrystal, by Hill's mean: bulk modulus 146 GPa, shear modulus 89.4 GPa, Young's modulus 223 GPa, Poisson's ratio 0.25."]}, "run_times": {"this_calculation": ["The learned potential PET-OMat, finite-difference Hessian to precondition DFT's relaxation, 4 runs (8 atoms): 10 s each on 4 vCPUs (AMD EPYC), summing to 40 s.", "VASP, rev-vdW-DF2 relaxation in a fixed cell for the elastic constants, 4 runs (8 atoms, 2,000 k-points): from 5.6 min (2 steps) to 41 min (4 steps) on 16 vCPUs (AMD EPYC), summing to 83 min.", "Together these used 22 vCPU-hours."]}}